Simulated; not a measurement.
{"reaction": "[In(NH₃)₂(H₂O)₄]³⁺ + NH₃ ⇌ [In(NH₃)₃(H₂O)₃]³⁺ + H₂O", "what": "Binding of NH₃, to give In(III) with 3 × ammonia, at a net charge of +3", "ligand": {"name": "ammonia", "as_a_neutral_molecule": "NH₃", "SMILES_without_its_movable_protons,_and_with_its_donors_numbered": "[NH3:1]"}, "about": "An equilibrium in water at 25 °C and infinite dilution, of the sort that decides what wet etches, cleans and polishes dissolve and keep in solution. A complex here has one central atom, and is given in its lowest form found, with whatever number of bound waters that has. Ions and ligands are crossed to fill series, so many of these species would really precipitate, polymerise or react further, or form too slowly to be seen, and none of that is considered.", "series": ["Binding of NH₃, to give M(III) with 3 × ammonia, at a net charge of +3", "Binding of L, with a charge of 0, to give In(III) with 3 × L, at a net charge of +3", "Binding of NH₃, to give In(III) with n × ammonia, at a net charge of +3"], "method": {"solvent": "There are two models of the water, both inside a continuum. The fuller one gives each solute 12 explicit outer waters, beyond any that are bound to its centre. The other has no outer waters. The continuum has no hydrogen bonds, and hydrates small or highly charged ions too weakly, so without outer waters a reaction that neutralises charge is often too favourable by many powers of ten.", "structures": "The learned potential OrbMol-v2, with a cheap continuum and corrections from DFT, searched the number of bound waters, the donors, the protons' places, the shape and the conformation. The lowest forms were then relaxed in B3LYP-D4 by PySCF, in C-PCM water with SMD's radii, with def2-SVP on H to F, def2-TZVP on heavier atoms (less the main groups' f functions), and diffuse functions on N, chalcogens and halogens. They were ranked by their free energy in ωB97M-V, the main method, less 8 kJ/mol for each bound water, which is our estimate of its gain from outer waters. The lowest was given outer waters, as were any close second and any likely form with one or two more bound waters, which may last only among outer ones. The lowest of those was then taken, by that method and the potential's vibrations, or by DFT's own where those were in doubt. It's used in every method. The model with no outer waters uses the form from which that cluster was begun, which needn't be its own lowest. Except under its clusters, a species is described below as it is with no outer waters.", "outer_waters": "The learned potential searched about 250 arrangements of the outer waters on that form, and B3LYP-D4 relaxed the whole of the likeliest cluster in which the solute keeps its protons and ligands. Its vibrations are from one-sided differences of DFT's forces, less the potential's estimate of their anharmonic error. A solute X has the chemical potential of X(H₂O)₁₂, less that of (H₂O)₁₂ at a twelfth of the liquid's concentration. One minimum so stands for the liquid's many arrangements. Bound waters may come off as it relaxes, which leaves more than 12 outer ones, and those further ones are subtracted at water's own chemical potential. The solute's conformation isn't searched again among the waters, so it may keep an inner hydrogen bond that they would really open. A free ligand, or an ion with only water's ligands, usually has the mean of two or three independent searches. Any CCSD(T) value with outer waters is ωB97M-V's, plus what CCSD(T) changes in the reaction without them, in which each proton is for this counted as H₃O⁺ less H₂O. There is none if a species has another form among the waters.", "free_energies": "All methods share the terms for nuclear motion: a rigid rotor with B3LYP-D4's unscaled harmonic vibrations, from differences of its forces, with Grimme's free-rotor entropy for modes under about 100 cm⁻¹. Small imaginary wavenumbers, which waters' nearly free turns often give, count as real. The terms include the spin's multiplicity and the symmetry number, which for a complex and its clusters is that of its donors on the nearest ideal polyhedron, halved if it's chiral and its ligand isn't. A linear complex has the whole molecule's, if that is larger. Other forms, conformers and orbital degeneracy aren't counted. Solutes are at 1 mol/L, and water is the pure liquid.", "energies": "Final energies are single points by PySCF, in the def2-TZVPD basis with density fitting, in SMD's continuum of water at 25 °C, with SMD18's radii for Br and I and at least 2 Å for each metal. Elements past Kr have def2's scalar-relativistic core potentials, and there is no other relativity, no spin–orbit coupling and no counterpoise correction. The second continuum is C-PCM, with 1.2 times the van der Waals radii (1.32 Å for H, and at least 2.4 Å for metals) and no surface tensions. The values in a vacuum are on the same structures. There most ions with two or more negative charges don't bind their last electrons, which only the basis holds in. CCSD(T) is a composite estimate of its basis limit in a vacuum, with ωB97M-V's solvation energy added: Hartree–Fock in quadruple zeta, MP2's correlation extrapolated from triple and quadruple zeta (both by PySCF), and Psi4's DLPNO-CCSD(T) less its local MP2 in triple zeta, with its normal cut-offs, but for a tight one on pairs and looser ones on triples. The bases are jun-cc-pV(n+d)Z for H, B to F and Al to Cl, cc-pwCVnZ for the d block, and aug-cc-pwCVnZ less its highest diffuse shell for the heavier p block, with core potentials from Cu on. The d block's outer cores and the heavier p block's d shells are correlated, and other cores are frozen. On 14 small reactions of ours, the local approximation was 0.014 eV (0.6% of their mean size) from canonical CCSD(T) on average, and at most 0.04 eV (3%), and bound every complex a little too weakly.", "water": "With outer waters, a water molecule's chemical potential is the step from (H₂O)₁₂ to (H₂O)₁₃, by the means of about 16 searches of each. Without them, it's that of one molecule in the continuum, at 55.34 mol/L.", "properties": "Charges, spins and Wiberg's bond orders are of ωB97M-V's orbitals in SMD, in intrinsic atomic orbitals that are built on the free atoms' Hartree–Fock orbitals. The frontier levels are that calculation's too, where the lowest empty one is often a diffuse state, and the dipole is about the centre of mass.", "tests": "Of 464 species that were searched again with twice the starts, 13 came out over 14 kJ/mol lower with outer waters, which is 2.5 powers of ten in a constant, and 13 as much higher. The largest fall was 25 kJ/mol. Of 925 searches of outer waters on ions that had several, 1 ended over 25 kJ/mol above their middle one, or the lower of two. Such a stray is left out, but wouldn't be noticed in a complex with a ligand, which nearly always has only one. In 189 reactions with no outer waters, ωB97M-V/def2-QZVPPD was 2.9 kJ/mol from the main method on average (4.2% of their free energies' mean size). In 189 reactions with no outer waters, ωB97M-V by Psi4 was 0.9 kJ/mol from the main method on average (1.3% of their free energies' mean size).", "runs": "The runs below include those on rival forms, whose warnings needn't apply to the forms that are used."}, "results": [{"model": "with 12 outer waters", "equation": "[In(NH₃)₂(H₂O)₄]³⁺ + NH₃ ⇌ [In(NH₃)₃(H₂O)₃]³⁺ + H₂O", "known_error": "Against 553 binding constants that were measured, or follow from measured constants, ωB97M-V's values with 12 outer waters were 2.5 powers of ten off on average (50% of their mean size), with a mean error of +1.8. The other methods' average misses were: PBE0-D3(BJ) 3.3, r²SCAN-D4 2.9, CCSD(T) 2.5 (on 131). Between like-charged cases that differ only in the ion or the ligand, the 2741 changes were off by 67% of their measured mean size, and 92% of the 1754 of a power of ten or more had the right sign. Within one oxidation state, the 2708 changes were off by 67% of their measured mean size, and 92% of the 1736 of a power of ten or more had the right sign. The check of ωB97M-V, whose marks were 2 powers of ten, 50% and 85%, was missed. For the 270 with a ligand that we class, like this one, as binding by one donor, the mean error was +0.3, with a standard deviation of 1.9. For the 17 with this ion, the mean error was +0.4, with a standard deviation of 2.4. For the 23 with this ligand, the mean error was +1.3, with a standard deviation of 1.1. Too few have this case's charges to give an error for those.", "scatter": "Independent searches of one solute's outer waters scatter by about 6 kJ/mol, which here is a standard deviation of about 1.5 in the value.", "log₁₀ K of binding": {"ωB97M-V": 4.1, "PBE0-D3(BJ)": 4.1, "r²SCAN-D4": 3.2, "CCSD(T)": 4.2}, "agreement": "The 4 methods agree in sign, and span 1.0, or 24% of ωB97M-V's value. They share the structures and the model of the water, whose errors aren't in that spread."}, {"model": "with no outer waters", "equation": "[In(NH₃)₂(H₂O)₄]³⁺ + NH₃ ⇌ [In(NH₃)₃(H₂O)₃]³⁺ + H₂O", "known_error": "Against 553 binding constants that were measured, or follow from measured constants, ωB97M-V's values with no outer waters were 9.3 powers of ten off on average (185% of their mean size), with a mean error of +9.3. The other methods' average misses were: PBE0-D3(BJ) 10.0, r²SCAN-D4 10.1, LC-ωPBE-D3(BJ) 10.4, CCSD(T) 9.1 (on 188). Between like-charged cases that differ only in the ion or the ligand, the 2741 changes were off by 121% of their measured mean size, and 93% of the 1754 of a power of ten or more had the right sign. Within one oxidation state, the 2708 changes were off by 120% of their measured mean size, and 93% of the 1736 of a power of ten or more had the right sign. The check of ωB97M-V, whose marks were 2 powers of ten, 50% and 85%, was missed. For the 270 with a ligand that we class, like this one, as binding by one donor, the mean error was +6.9, with a standard deviation of 5.1. For the 17 with this ion, the mean error was +11.2, with a standard deviation of 5.1. For the 23 with this ligand, the mean error was +3.0, with a standard deviation of 1.5. Too few have this case's charges to give an error for those.", "log₁₀ K of binding": {"ωB97M-V": 7.0, "PBE0-D3(BJ)": 7.7, "r²SCAN-D4": 7.1, "LC-ωPBE-D3(BJ)": 7.8, "CCSD(T)": 7.1}, "agreement": "The 5 methods agree in sign, and span 0.8, or 11% of ωB97M-V's value. They share the structures and the model of the water, whose errors aren't in that spread.", "in_another_continuum": {"ωB97M-V in C-PCM": 8.3}}], "free_energy's_parts_kJ_per_mol": {"ωB97M-V energy in a vacuum": -67.1, "ωB97M-V SMD solvation": 17.5, "B3LYP-D4 nuclear motion, with spin and symmetry": 9.7, "total with no outer waters": -39.9, "ωB97M-V change to the model with outer waters": 16.7, "total with 12 outer waters": -23.3}, "species": [{"species": "[In(NH₃)₂(H₂O)₄]³⁺", "spin": "singlet", "coordination_number": 6, "shape": "octahedral", "opposite_each_other": ["H₂O and H₂O", "H₂O and H₂O", "NH₃ and NH₃"], "bonds_to_the_centre": [{"donor": "NH₃", "B3LYP-D4_lengths_Å": [2.203, 2.204], "ωB97M-V_bond_orders": [0.42, 0.42]}, {"donor": "H₂O", "B3LYP-D4_lengths_Å": [2.25, 2.251, 2.251, 2.252], "ωB97M-V_bond_orders": [0.29, 0.3, 0.29, 0.29]}], "ωB97M-V_charges_e": {"In": 1.71, "NH₃, on average": 0.28, "H₂O, on average": 0.18}, "most_positive_proton": {"on": "O", "ωB97M-V_charge_e": 0.444, "B3LYP-D4_bond_length_Å": 0.973}, "ωB97M-V_levels_eV": {"highest filled": -12.243, "lowest empty": -0.121}, "ωB97M-V_dipole_D": 3.29, "ωB97M-V_SMD_solvation_energy_kJ_per_mol": -1886.9, "CCSD_T1_diagnostic": 0.0104, "B3LYP-D4_zero_point_energy_kJ_per_mol": 460.8, "symmetry_number": 8, "searched": {"relaxations by the learned potential": 352, "constitutions ranked by DFT": 17, "forms that DFT began to relax": 10}, "other_forms": [{"form": "[In(NH₃)₂(H₂O)₅]³⁺", "spin": "singlet", "shape": "pentagonal bipyramidal", "donors": {"NH₃": 2, "H₂O": 5}, "free_energy_above_it_with_no_outer_waters_kJ_per_mol": {"ωB97M-V": 9.5, "PBE0-D3(BJ)": 15.2, "r²SCAN-D4": 7.7, "LC-ωPBE-D3(BJ)": 16.8}}], "forms_compared_with_outer_waters": {"about": "Each is from its own search, and as DFT left it. Their free energies are by ωB97M-V and the learned potential's vibrations, and are unsure by about 10 kJ/mol. ", "forms": [{"form": "[In(NH₃)₂(H₂O)₄]³⁺", "spin": "singlet", "shape": "octahedral", "donors": {"NH₃": 2, "H₂O": 4}, "free_energy_kJ_per_mol": 0}, {"form": "[In(NH₃)₂(H₂O)₅]³⁺", "spin": "singlet", "shape": "pentagonal bipyramidal", "donors": {"NH₃": 2, "H₂O": 5}, "free_energy_kJ_per_mol": 23}]}, "its_clusters_with_outer_waters": [{"hydrogen_bonds_given_to_the_outer_waters": 11, "hydrogen_bonds_taken_from_them": 3, "ωB97M-V_charge_on_them_e": 0.64, "B3LYP-D4_bonds_to_the_centre_Å": {"NH₃": [2.205, 2.224], "H₂O": [2.216, 2.246, 2.248, 2.262]}, "ωB97M-V_chemical_potential_less_that_with_no_outer_waters_kJ_per_mol": -36.6}]}, {"species": "NH₃", "spin": "singlet", "most_positive_proton": {"on": "N", "ωB97M-V_charge_e": 0.304, "B3LYP-D4_bond_length_Å": 1.023}, "ωB97M-V_most_negative_donor's_charge_e": -0.91, "ωB97M-V_levels_eV": {"highest filled": -10.225, "lowest empty": 1.528}, "ωB97M-V_dipole_D": 2.06, "ωB97M-V_SMD_solvation_energy_kJ_per_mol": -13.8, "CCSD_T1_diagnostic": 0.0081, "B3LYP-D4_zero_point_energy_kJ_per_mol": 88.7, "symmetry_number": 3, "searched": {"relaxations by the learned potential": 88, "constitutions ranked by DFT": 1, "forms that DFT began to relax": 1}, "its_clusters_with_outer_waters": [{"hydrogen_bonds_given_to_the_outer_waters": 0, "hydrogen_bonds_taken_from_them": 1, "ωB97M-V_charge_on_them_e": -0.11, "ωB97M-V_chemical_potential_less_that_with_no_outer_waters_kJ_per_mol": 13.4}, {"hydrogen_bonds_given_to_the_outer_waters": 0, "hydrogen_bonds_taken_from_them": 1, "ωB97M-V_charge_on_them_e": -0.12, "ωB97M-V_chemical_potential_less_that_with_no_outer_waters_kJ_per_mol": 7.4}, {"hydrogen_bonds_given_to_the_outer_waters": 1, "hydrogen_bonds_taken_from_them": 1, "ωB97M-V_charge_on_them_e": -0.1, "ωB97M-V_chemical_potential_less_that_with_no_outer_waters_kJ_per_mol": 12.0}]}, {"species": "[In(NH₃)₃(H₂O)₃]³⁺", "spin": "singlet", "coordination_number": 6, "shape": "octahedral", "opposite_each_other": ["H₂O and NH₃", "H₂O and NH₃", "H₂O and NH₃"], "bonds_to_the_centre": [{"donor": "NH₃", "B3LYP-D4_lengths_Å": [2.228, 2.231, 2.232], "ωB97M-V_bond_orders": [0.4, 0.4, 0.4]}, {"donor": "H₂O", "B3LYP-D4_lengths_Å": [2.27, 2.27, 2.272], "ωB97M-V_bond_orders": [0.28, 0.28, 0.28]}], "ωB97M-V_charges_e": {"In": 1.68, "NH₃, on average": 0.26, "H₂O, on average": 0.18}, "most_positive_proton": {"on": "O", "ωB97M-V_charge_e": 0.441, "B3LYP-D4_bond_length_Å": 0.973}, "ωB97M-V_levels_eV": {"highest filled": -12.199, "lowest empty": -0.064}, "ωB97M-V_dipole_D": 3.21, "ωB97M-V_SMD_solvation_energy_kJ_per_mol": -1852.5, "CCSD_T1_diagnostic": 0.0102, "B3LYP-D4_zero_point_energy_kJ_per_mol": 495.6, "symmetry_number": 3, "searched": {"relaxations by the learned potential": 352, "constitutions ranked by DFT": 18, "forms that DFT began to relax": 11}, "other_forms": [{"form": "[In(NH₃)₃(H₂O)₄]³⁺", "spin": "singlet", "shape": "pentagonal bipyramidal", "donors": {"NH₃": 3, "H₂O": 4}, "free_energy_above_it_with_no_outer_waters_kJ_per_mol": {"ωB97M-V": 21.1, "PBE0-D3(BJ)": 25.6, "r²SCAN-D4": 19.4, "LC-ωPBE-D3(BJ)": 27.9}}, {"form": "[In(NH₃)₃(H₂O)₂]³⁺", "spin": "singlet", "shape": "trigonal bipyramidal", "donors": {"NH₃": 3, "H₂O": 2}, "free_energy_above_it_with_no_outer_waters_kJ_per_mol": {"ωB97M-V": 20.2, "PBE0-D3(BJ)": 16.6, "r²SCAN-D4": 24.8, "LC-ωPBE-D3(BJ)": 15.4}}], "B3LYP-D4_harmonic_wavenumbers_cm⁻¹": "66i 57i 36 47 69 76 88 95 101 105 112 123 148 154 159 285 286 348 396 398 414 470 474 489 610 618 623 631 642 650 657 662 670 1235 1238 1239 1569 1569 1571 1573 1573 1574 1578 1581 1591 3438 3439 3442 3548 3548 3549 3549 3551 3551 3724 3726 3729 3798 3800 3803", "B3LYP-D4_atoms_Å": "In 0.000 0.000 0.000; N 0.863 -0.701 1.934; H 1.225 0.078 2.493; H 1.639 -1.357 1.791; H 0.161 -1.183 2.504; N 0.615 -1.698 -1.305; H 0.364 -1.524 -2.283; H 0.163 -2.575 -1.028; H 1.627 -1.857 -1.274; N 1.644 1.417 -0.521; H 2.493 0.923 -0.815; H 1.898 2.006 0.279; H 1.380 2.045 -1.287; O -1.932 -1.137 0.366; O -1.200 0.819 -1.744; O -1.079 1.617 1.172; H -0.521 2.141 1.773; H -2.103 0.463 -1.806; H -2.556 -0.676 0.953; H -1.296 1.787 -1.767; H -1.553 2.264 0.620; H -1.815 -2.023 0.751", "forms_compared_with_outer_waters": {"about": "Each is from its own search, and as DFT left it. Their free energies are by ωB97M-V and the learned potential's vibrations, and are unsure by about 10 kJ/mol. ", "forms": [{"form": "[In(NH₃)₃(H₂O)₃]³⁺", "spin": "singlet", "shape": "octahedral", "donors": {"NH₃": 3, "H₂O": 3}, "free_energy_kJ_per_mol": 0}, {"form": "[In(NH₃)₃(H₂O)₄]³⁺", "spin": "singlet", "shape": "pentagonal bipyramidal", "donors": {"NH₃": 3, "H₂O": 4}, "free_energy_kJ_per_mol": 3}]}, "its_clusters_with_outer_waters": [{"hydrogen_bonds_given_to_the_outer_waters": 10, "hydrogen_bonds_taken_from_them": 2, "ωB97M-V_charge_on_them_e": 0.57, "B3LYP-D4_bonds_to_the_centre_Å": {"NH₃": [2.237, 2.238, 2.24], "H₂O": [2.233, 2.26, 2.261]}, "ωB97M-V_chemical_potential_less_that_with_no_outer_waters_kJ_per_mol": -18.1}], "the_first_cluster's_B3LYP-D4_atoms_Å": "In 0.000 0.000 0.000; N 1.225 -0.354 1.838; H 0.711 -0.103 2.687; H 2.075 0.224 1.804; H 1.495 -1.341 1.926; N 0.286 -2.063 -0.825; H -0.593 -2.438 -1.190; H 0.622 -2.702 -0.087; H 0.964 -2.083 -1.592; N 1.583 1.057 -1.177; H 2.022 0.456 -1.879; H 2.321 1.396 -0.543; H 1.180 1.860 -1.672; O -1.855 -0.668 1.106; O -1.410 0.398 -1.684; O -0.457 2.003 0.944; H -0.952 1.872 1.791; H -2.354 0.409 -1.368; H -2.694 -0.531 0.594; H -1.229 1.271 -2.133; H -1.000 2.648 0.393; H -1.831 -1.556 1.555; O -4.321 2.913 0.283; H -4.526 3.004 1.227; H -5.083 3.306 -0.174; O 3.308 1.773 1.151; H 2.812 2.588 1.391; H 4.244 2.004 1.236; O -0.721 2.777 -2.661; H -1.106 3.107 -3.486; H -1.145 3.299 -1.936; O -1.755 1.120 3.174; H -2.577 1.533 3.478; H -2.021 0.444 2.508; O 1.101 -3.403 1.674; H 0.205 -3.340 2.080; H 1.431 -4.286 1.896; O -5.974 -0.911 -1.647; H -5.789 -1.238 -2.542; H -6.298 -1.690 -1.167; O 1.475 3.831 1.701; H 1.443 3.916 2.667; H 0.799 3.144 1.485; O -0.312 5.813 0.721; H 0.369 5.220 1.111; H -0.654 6.329 1.467; O -3.794 0.267 -0.471; H -4.581 -0.159 -0.889; H -4.068 1.170 -0.190; O -1.402 -2.790 2.646; H -2.070 -3.447 2.895; H -1.231 -2.245 3.459; O -1.791 3.815 -0.409; H -2.730 3.687 -0.147; H -1.440 4.633 0.021; O -0.780 -1.064 4.649; H -1.207 -1.173 5.513; H -1.132 -0.220 4.288"}], "run_times": ["a search by a learned potential (OrbMol-v2, with a cheap continuum), with single points by B3LYP-D4 in C-PCM water in PySCF, 4 runs (3 to 28 atoms): 18 to 384 s each on 8 vCPUs (AMD EPYC, Intel Xeon).", "relaxation of the likeliest forms by B3LYP-D4 in C-PCM water, in PySCF, 4 runs (24 to 28 atoms): 36 to 920 s each on 8 vCPUs (AMD EPYC, Intel Xeon).", "a search by a learned potential (OrbMol-v2, with a cheap continuum), with single points and forces by B3LYP-D4 in C-PCM water in PySCF, 2 runs (27 to 28 atoms): 424 to 644 s each on 8 vCPUs (AMD EPYC).", "relaxation of the likeliest forms by B3LYP-D4 in C-PCM water, in PySCF, 2 runs (3 to 4 atoms): 17 to 23 s each on 4 vCPUs (AMD EPYC).", "vibrations by B3LYP-D4 in C-PCM water, in PySCF, 2 runs (3 to 4 atoms): 5 to 7 s each on 4 vCPUs (AMD EPYC).", "def2-TZVPD single points in PySCF, in four functionals in SMD water, and in ωB97M-V also in C-PCM and a vacuum, 10 runs (3 to 25 atoms): 11 to 681 s each on 4 vCPUs (AMD EPYC, Intel Xeon).", "vibrations by B3LYP-D4 in C-PCM water, in PySCF, 5 runs (19 to 25 atoms): 276 to 599 s each on 16 vCPUs (AMD EPYC, Intel Xeon).", "a search of outer waters by a learned potential (OrbMol-v2, with a cheap continuum), 7 runs (40 to 61 atoms): 514 to 1,784 s each on 32 vCPUs (AMD EPYC, Intel Xeon).", "relaxation with outer waters by B3LYP-D4 in C-PCM water, in PySCF, 7 runs (40 to 61 atoms): 252 to 1,598 s each on 16 vCPUs (AMD EPYC, Intel Xeon).", "def2-TZVPD single points in PySCF, in three functionals in SMD water, 2 runs (57 to 58 atoms): 1,128 to 1,230 s each on 16 vCPUs (AMD EPYC).", "def2-TZVPD single points in PySCF, in three functionals in SMD water, 2 runs (60 to 61 atoms): 704 to 861 s each on 32 vCPUs (AMD EPYC).", "vibrations with outer waters by B3LYP-D4 in C-PCM water, in PySCF, 7 runs (40 to 58 atoms): 763 to 2,781 s each on 32 vCPUs (AMD EPYC).", "def2-TZVPD single points in PySCF, in three functionals in SMD water, 3 runs (40 atoms): 663 to 699 s each on 8 vCPUs (AMD EPYC)."]}